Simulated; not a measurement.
{"formula": "LaCo2Ga2", "space_group": "P4/nmm", "property": "relaxed structure and formation energy", "method": {"name": "r²SCAN", "program": "dft", "known_error": "On magnetic metals in our tests, it missed measured formation enthalpies by 0.08 eV per atom and volumes by 2% on average. Its competing phases and elements may have used any of our builds. Put on one zero, their energies agreed within 0.13 meV per atom in nine of ten, but about one magnetic run in fifty ended in another state."}, "notes": ["A learned potential took the relaxation's first steps, and DFT finished it. No distortion of lower symmetry was looked for, except any that an order of spins or orbitals brings, so the crystal may be unstable against one.", "The hull is built from a list of measured and predicted phases of these elements, in the same method. Most of those were relaxed by a learned potential and then loosely by DFT, which in a few left the potential's cell as it was.", "In our tests the cohesive energies of 22 transition metals missed by 0.4 eV per atom on average, and a compound carries its elements' errors in proportion.", "The states at the Fermi level are averaged over about 0.1 eV.", "A label such as Co1 counts that element's sites, in the structure's order.", "The formation energy is relative to double hcp La, ferromagnetic fcc Co (lower in r²SCAN than its usual form) and α-Ga.", "r²SCAN puts the magnetic metals Cr, Fe and Co too low in energy beside many of their compounds, so one that has been made can seem unstable, most of all where that element is among its competing phases. In our tests, the formation energies of CoSb, Co₂P, Zr₂Co, HfCo₂, FeGe, FeSi and Cr₃Si lay about 0.1 to 0.2 eV per atom above measured ones, but those of Pt's alloys with Cr or Fe (CrPt₃, FePt, FePt₃ and Fe₃Pt) lay about as far below.", "r²SCAN can give a metal moments that are too large, or that the real one lacks, and can choose the wrong order."], "values": {"formation_energy_eV_per_atom": -0.292, "energy_above_hull_meV_per_atom": 199, "cohesive_energy_eV_per_atom": 4.1, "band_gap_eV": 0.0, "states_at_fermi_level_per_eV_per_atom": 0.59, "unenhanced_sommerfeld_coefficient_mJ_per_K2_per_mol_of_atoms": 1.39, "density_g_per_cm3": 7.35, "volume_Å3_per_atom": 17.9, "magnetic_order": "antiferromagnetic", "kind_of_order_is_decided_in_this_method": true, "net_moment_μB_per_formula_unit": 0.0, "dimensions_of_bonding": 3, "is_polar": false, "nearest_neighbours_Å": {"Co–Ga": 2.4, "La–Co": 3.2}, "neighbours": {"La": "8 Co (4 at 3.20 and 4 at 3.24 Å) and 8 Ga (4 at 3.24 and 4 at 3.37 Å)", "Co1": "4 Ga at 2.40 Å, 4 Co at 2.99 Å and 4 La at 3.20 Å", "Co2": "5 Ga (4 at 2.51 and 1 at 2.52 Å) and 4 La at 3.24 Å", "Ga1": "4 Co at 2.51 Å, 4 Ga at 2.99 Å and 4 La at 3.37 Å [distorted cuboctahedron]", "Ga2": "5 Co (4 at 2.40 and 1 at 2.52 Å) and 4 La at 3.24 Å"}, "lowest_mixture_of_other_formulas": [{"formula": "LaGa2", "space_group": "P6/mmm", "share_of_atoms": 0.6, "formation_energy_eV_per_atom": -0.819, "structure_is_from": "the Materials Project"}, {"formula": "Co", "share_of_atoms": 0.4}], "energy_above_that_mixture_meV_per_atom": 199}, "structure": {"origin_choice": 2, "cell": {"a": 4.222, "c": 10.041}, "sites": [["La", "2c", 0.25, 0.25, 0.2388], ["Co", "2a", 0.75, 0.25, 0], ["Co", "2c", 0.25, 0.25, 0.6354], ["Ga", "2b", 0.75, 0.25, 0.5], ["Ga", "2c", 0.25, 0.25, 0.8862]], "relaxed_in": "r²SCAN", "before_relaxation": {"source": "a calculated one from the Open Quantum Materials Database", "space_group": "P4/nmm", "origin_choice": 2, "cell": {"a": 4.213, "c": 9.792}, "sites": [["La", "2c", 0.25, 0.25, 0.2397], ["Co", "2a", 0.75, 0.25, 0], ["Co", "2c", 0.25, 0.25, 0.6278], ["Ga", "2b", 0.75, 0.25, 0.5], ["Ga", "2c", 0.25, 0.25, 0.8803]]}}, "notes_on_the_results": {"notes": ["Another structure of this formula, one from Alexandria in space group I4/mmm, lies 54 meV per atom below the crystal. That structure has a formation energy of −0.347 eV per atom and 17.8 Å³ per atom, and is listed with 5 atoms in its primitive cell. On its own mesh of k-points, that structure's gap is zero in r²SCAN."]}, "run_times": {"relaxation_and_ground_state": ["The learned potential PET-OMat, first guess at the structure, which DFT may not use (10 atoms): 8 s on 4 vCPUs (AMD EPYC).", "r²SCAN single point, 9 runs (10 atoms): from 13 s (256 k-points, light settings) to 2.2 min (256 k-points, spin-polarised, light settings) on 4 vCPUs (Intel Xeon), summing to 6.6 min.", "r²SCAN single point, 10 runs (spin-polarised): from 11 s (20 atoms, 128 k-points, light settings) to 68 s (20 atoms, 252 k-points) on 16 vCPUs, summing to 5.2 min.", "r²SCAN relaxation, 5 runs (spin-polarised): from 22 s (10 atoms, 256 k-points, 5 steps) to 4.8 min (20 atoms, 120 k-points, 9 steps) on 16 vCPUs (Intel Xeon), summing to 6.7 min.", "r²SCAN single point (20 atoms, 128 k-points, spin-polarised, light settings): 2.4 min on 16 vCPUs (Intel Xeon).", "r²SCAN single point with band energies (10 atoms, 486 k-points, bands at 236 k-points, spin-polarised): 88 s on 16 vCPUs (Intel Xeon).", "Together these used 4.6 vCPU-hours."]}}